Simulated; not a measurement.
{"formula": "C5H6N2", "space_group": "P2_12_12_1", "property": "orbital make-up of the electronic states", "method": {"name": "r²SCAN+rVV10, with Löwdin's projections of the states", "program": "our DFT code", "known_error": "In our tests on 61 crystals, our DFT code and VASP agreed within 0.05 eV on a centre and 1 point on a share nine times in ten, but another choice of orbitals often changes a share by 10 to 60% of itself, and typically moves a centre by 0.1 eV, or by 0.3 for an early metal's d and 0.7 for a metal's p."}, "notes": ["Our DFT code projects the states on free atoms' orbitals, made orthogonal by Löwdin's method, and our own script averages over energy, so counts and shares are approximate.", "A shell's centre is the mean energy of the middle 80% of its filled states, over all its element's atoms, and its marks are the means around their 10% and 90% points. Its count includes its share of the bonds, so a formally empty shell has one too.", "Energies are from the valence-band top, and states are counted down to −12 eV. A shell may have gaps between its marks, so its centre is a mean and needn't be a level. Weight in a distant band can pull a mark far out, and the centre too.", "The shares of the highest filled and the lowest empty state are means over any states that are degenerate with them. Those within 0.3 eV can differ, since a flatter band nearby can outweigh that state.", "The rest of the states lies in shells that aren't named, such as most elements' outer s, or in no orbital, as between the atoms.", "The remaining notes are on the crystal's structure and ground state.", "In a crystal of molecules, the gap in r²SCAN+rVV10 was typically 35 to 45% narrower than by G₀W₀ in our tests."], "caution": "Some of these results are doubtful; see the notes after them.", "values": {"filled_shells": {"C 2p": {"electrons_per_atom": 2.8, "centre_eV": -5.03, "lower_mark_eV": -9.7, "upper_mark_eV": -1.1}, "H 1s": {"electrons_per_atom": 0.6, "centre_eV": -6.39, "lower_mark_eV": -10.2, "upper_mark_eV": -3.2}, "N 2p": {"electrons_per_atom": 3.9, "centre_eV": -4.45, "lower_mark_eV": -9.5, "upper_mark_eV": -0.3}}, "shares_within_0.3_eV_of_the_valence_band_top_percent": {"N 2p": 61, "C 2p": 36, "the rest": 2}, "shares_within_0.3_eV_of_the_conduction_band_bottom_percent": {"C 2p": 84, "N 2p": 7, "H 1s": 1, "the rest": 8}, "shares_of_the_highest_filled_state_percent": {"N 2p": 62, "C 2p": 36, "the rest": 2}, "shares_of_the_lowest_empty_state_percent": {"C 2p": 87, "N 2p": 3, "H 1s": 1, "the rest": 8}}, "structure": {"cell": {"a": 5.385, "b": 7.012, "c": 11.877}, "sites": [["C", "4a", 0.0238, 0.0422, 0.0309], ["C", "4a", 0.062, 0.6375, 0.372], ["C", "4a", 0.0777, 0.1301, 0.2255], ["C", "4a", 0.126, 0.0548, 0.6432], ["C", "4a", 0.2506, 0.9432, 0.0415], ["H", "4a", 0.0102, 0.5011, 0.639], ["H", "4a", 0.0474, 0.6326, 0.8478], ["H", "4a", 0.0111, 0.2044, 0.3], ["H", "4a", 0.173, 0.135, 0.4709], ["H", "4a", 0.2348, 0.7167, 0.3731], ["H", "4a", 0.2517, 0.6283, 0.5754], ["N", "4a", 0.1026, 0.5423, 0.5671], ["N", "4a", 0.2054, 0.9626, 0.7355]], "relaxed_in": "r²SCAN+rVV10", "starting_structure": "a measured one from the Crystallography Open Database"}, "ground_state": {"method": "r²SCAN+rVV10", "program": "our DFT code", "energy_above_hull_meV_per_atom": 154, "magnetic_order": "none"}, "notes_on_the_results": {"notes": ["What a shell has below the lowest energy that is counted, as in the 2s bands of N, O and F, is left out, so its count can be short. That limit may run through a band here, so the marks and centres of H 1s may depend on it.", "The remaining notes are on the crystal's structure and ground state.", "Its volume ends 6% smaller than in the measured structure from which it began. The calculation leaves out thermal and zero-point expansion."]}, "run_times": {"this_property": ["Our DFT code, r²SCAN+rVV10 single point with density of states (52 atoms, 60 k-points, 440-point k-mesh for the density of states): 90 s on 16 vCPUs (AMD EPYC)."]}}